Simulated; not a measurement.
{"material": "amorphous SiO₂/largely crystalline HfO₂ with an oxide layer of 75% Sr and 25% Ga", "family": "dipole layers between amorphous silica and largely crystalline hafnia", "design": {"dopant": "Sr", "codopant": "Ga", "share": 25}, "added_cations_1e14_per_cm2": {"Ga": 1.81, "Sr": 5.44}, "method": "Learned potentials made this structure. NEP89 quenched the two films, and PET-MAD relaxed them, and then, with every mass set to 25 u, melted the middle of the stack at 5000 K, held it at 3200 K for 4.5 ps, cooled it to 1400 K in 9 ps and then to 100 K, and relaxed it. r²SCAN at 500 eV (PAW, Γ point, dipole correction) then relaxed it for up to 12 steps, towards 0.12 eV/Å. Atoms tagged 0 stayed where the potentials put them, and those tagged 2 moved as one body. The undoped stacks' and crystalline oxides' values were calculated beforehand in the DFT code, with the same PAW files. A threshold shift is the vacuum step of a blank, which is the same stack with a layer of HfO₂, less this stack's.", "check_against_measurements": "This method missed its check: for six elements, differences between mean shifts were 0.32 V off, where 0.25 was allowed and predicting no change gives 0.44. That supports a large change's direction, and not its size. The other quantities are unchecked. No measured shift was compared for Ga. Measured with Sr alone, in other stacks: the most negative of five caps of unknown dose (Kirsch et al., Applied Physics Letters, 2008), whose shifts were 0.25 to 0.6 V in size (Sivasubramani et al., VLSI Symposium 2007).", "limits": "There is no silicon channel, gate metal or fixed charge, and the layer was put at the interface by hand. The potentials have no explicit long-range electrostatics. PET-MAD's energies favour large dipoles more than r²SCAN's do, so it probably exaggerates differences between layers. The slab's free faces can set its gap. The melt's height is fixed by an assumed volume for each oxide, which the added thickness mostly repeats.", "note": "This is one small glass. Its step scatters from glass to glass by 0.6 to 1.2 V, depending on the layer, so only the mean of many is a prediction. A state's shares are as the DFT code divides it among the atoms, and another division would give other shares.", "zero_of_the_shifts": "The blank only adds HfO₂ to HfO₂, which should shift nothing, yet its vacuum step lies 0.26 ± 0.05 V from that of the stack with no layer, for an unknown cause. So the zero of these shifts is unsure by about that much, and those from the blank were mostly more negative than the measured ones.", "threshold_shift_of_all_cells_V": {"mean": -0.777, "standard_error": 0.074, "cells": 128, "mean_from_the_stack_with_no_layer": -0.512}, "r2SCAN": {"vacuum_step_hafnia_less_silica_eV": -0.574, "slab_gap_eV": 3.7, "highest_filled_state_shares": {"Si": 0.04, "O": 0.94, "Hf": 0.0, "Ga": 0.0, "Sr": 0.02}, "lowest_empty_state_shares": {"Si": 0.12, "O": 0.64, "Hf": 0.06, "Ga": 0.02, "Sr": 0.15}, "threshold_shift_V": -0.278, "largest_force_left_eV_per_angstrom": 0.536, "dopants": {"Ga": {"effective_coordination_number": 4.46, "oxygen_bond_angstrom": 1.873, "share_of_its_oxygens_on_Si": 0.38, "share_of_its_oxygens_on_Hf": 0.62}, "Sr": {"effective_coordination_number": 4.99, "oxygen_bond_angstrom": 2.515, "share_of_its_oxygens_on_Si": 0.67, "share_of_its_oxygens_on_Hf": 0.42}}, "Si_O_Si_bridges": 40, "oxygens_on_one_Si": 17, "O_O_bonds": 0}, "structure_from_the_learned_potentials": {"cell_angstrom": [10.5, 10.5, 29.0], "elements": "Si O Si O O O O O O Si O O O O Si Si O Si O Si O O O O Si O Si Si O O Si O O Si Si Si O O O Si O Si O O O Si Si Si Si O O O O O O O O O O O Si Si O O Si O O Si O O O O O O O Hf Hf O O Hf O O O Hf O O Hf O Hf O O Hf O Hf O O Hf Hf O O Hf O O Hf O O O O Hf Hf Hf O O O O O Hf O Hf O O O O O O O O Hf Hf O O O Hf Hf Hf O O O O O O Hf Hf O O O O O Ga Sr Sr Sr Sr O Sr O O Sr O Ga O", "tags": "00010100001101010001111001111001111101100101001000011001000111011110001111212111112121212121211111221211212122221112212222211211122122121222122211111111111111111", "positions_angstrom": [[9.522, 5.212, 6.523], [1.116, 10.161, 7.734], [8.882, 2.516, 6.516], [9.805, 9.359, 10.002], [2.77, 6.05, 5.69], [7.612, 0.915, 13.174], [8.828, 3.955, 5.739], [6.67, 3.954, 9.089], [2.35, 8.626, 5.808], [1.227, 9.735, 6.144], [8.878, 5.629, 12.654], [0.603, 4.742, 11.939], [7.623, 1.512, 6.249], [4.911, 8.253, 10.186], [9.323, 7.994, 6.463], [3.521, 4.455, 9.216], [2.025, 3.406, 5.428], [4.542, 7.228, 8.974], [2.175, 1.933, 7.479], [2.437, 1.028, 11.588], [8.569, 1.035, 10.69], [0.11, 1.24, 9.165], [2.218, 2.65, 12.009], [5.944, 7.46, 8.155], [6.15, 8.318, 6.775], [3.985, 9.586, 15.875], [8.37, 4.981, 18.94], [9.347, 7.871, 9.514], [2.595, 0.859, 9.906], [8.635, 5.38, 7.891], [1.447, 2.0, 6.022], [1.264, 9.433, 16.414], [6.279, 2.036, 11.041], [2.417, 9.8, 15.251], [9.209, 5.424, 14.338], [2.159, 4.258, 11.762], [1.71, 0.561, 5.301], [4.33, 3.129, 9.627], [6.307, 7.357, 12.106], [3.375, 7.465, 6.259], [9.518, 6.581, 5.68], [7.244, 0.816, 11.606], [7.717, 8.217, 6.355], [4.45, 5.742, 9.549], [3.365, 7.484, 7.884], [2.111, 4.739, 6.404], [9.755, 5.376, 11.337], [8.258, 4.146, 8.866], [6.875, 0.624, 7.415], [3.033, 4.495, 7.7], [9.944, 7.774, 7.969], [3.765, 0.437, 12.173], [3.156, 5.056, 12.717], [5.924, 9.937, 6.867], [8.842, 2.826, 8.114], [6.64, 9.836, 11.26], [4.935, 7.755, 5.804], [0.576, 4.932, 6.903], [10.242, 9.147, 5.774], [10.082, 6.819, 10.547], [9.296, 0.332, 9.436], [5.844, 2.618, 9.583], [5.98, 1.523, 8.408], [9.385, 6.253, 18.31], [6.487, 8.255, 10.824], [8.986, 4.41, 10.283], [4.678, 6.969, 14.85], [1.67, 0.915, 8.631], [10.326, 1.927, 6.144], [8.086, 10.448, 8.26], [2.248, 4.532, 10.158], [7.758, 7.813, 9.871], [3.06, 9.107, 18.281], [8.04, 8.992, 19.717], [1.155, 4.706, 23.695], [1.265, 10.324, 18.23], [8.16, 6.151, 22.165], [4.595, 3.645, 19.318], [2.162, 0.82, 14.914], [9.686, 7.894, 19.499], [1.394, 3.624, 19.083], [9.717, 9.618, 14.608], [6.403, 2.315, 21.689], [9.987, 2.465, 19.524], [1.148, 2.262, 23.632], [9.543, 6.986, 14.732], [2.904, 3.558, 23.271], [0.856, 6.764, 16.688], [6.405, 3.565, 23.275], [9.455, 8.926, 17.61], [4.658, 9.956, 23.691], [2.924, 2.472, 19.607], [9.902, 7.558, 21.674], [2.951, 7.566, 19.54], [6.296, 1.475, 18.092], [7.982, 0.763, 16.178], [8.112, 0.057, 18.042], [5.477, 8.243, 16.047], [6.408, 10.285, 21.878], [8.161, 9.963, 23.689], [4.636, 10.443, 18.488], [2.908, 5.029, 21.879], [1.075, 6.412, 19.906], [6.321, 7.839, 19.523], [9.904, 10.284, 21.868], [4.685, 1.206, 20.09], [2.903, 2.308, 21.683], [4.795, 4.299, 16.269], [4.658, 0.899, 22.169], [9.908, 8.812, 23.257], [1.156, 0.896, 22.156], [9.897, 2.312, 21.678], [2.936, 6.001, 18.115], [8.296, 3.76, 20.116], [7.888, 6.292, 20.023], [8.156, 2.27, 23.641], [4.658, 6.147, 22.168], [5.842, 6.946, 17.684], [2.909, 8.81, 23.261], [6.418, 7.563, 21.683], [2.911, 7.556, 21.679], [2.91, 10.281, 21.871], [4.652, 4.708, 23.699], [6.918, 4.443, 18.258], [0.925, 8.923, 19.593], [1.157, 7.515, 23.627], [1.03, 0.406, 12.073], [0.797, 5.434, 18.117], [6.475, 2.714, 19.632], [8.168, 7.519, 23.64], [6.407, 5.035, 21.886], [4.779, 9.015, 19.945], [8.156, 0.903, 22.163], [1.157, 6.142, 22.161], [4.825, 5.183, 17.933], [4.651, 2.265, 23.645], [6.292, 9.396, 17.819], [4.663, 7.516, 23.638], [8.157, 4.713, 23.696], [9.907, 5.029, 21.875], [4.69, 6.442, 20.022], [6.413, 8.813, 23.267], [9.903, 3.559, 23.267], [1.159, 9.956, 23.682], [6.65, 9.045, 14.745], [2.218, 8.612, 14.127], [2.932, 1.143, 18.099], [10.043, 1.026, 18.097], [8.014, 10.249, 14.631], [0.228, 8.797, 12.616], [0.451, 1.994, 13.923], [6.932, 3.038, 16.068], [2.364, 6.075, 14.834], [7.758, 4.859, 14.809], [4.572, 9.01, 13.027], [9.597, 3.983, 18.147], [10.453, 4.431, 14.652], [5.802, 5.441, 13.357], [8.17, 1.253, 19.875], [10.228, 8.228, 15.965], [1.197, 1.212, 20.063]]}, "structure_after_r2SCAN": {"cell_angstrom": [10.5, 10.5, 29.0], "elements": "Si O Si O O O O O O Si O O O O Si Si O Si O Si O O O O Si O Si Si O O Si O O Si Si Si O O O Si O Si O O O Si Si Si Si O O O O O O O O O O O Si Si O O Si O O Si O O O O O O O Hf Hf O O Hf O O O Hf O O Hf O Hf O O Hf O Hf O O Hf Hf O O Hf O O Hf O O O O Hf Hf Hf O O O O O Hf O Hf O O O O O O O O Hf Hf O O O Hf Hf Hf O O O O O O Hf Hf O O O O O Ga Sr Sr Sr Sr O Sr O O Sr O Ga O", "tags": "00010100001101010001111001111001111101100101001000011001000111011110001111212111112121212121211111221211212122221112212222211211122122121222122211111111111111111", "positions_angstrom": [[9.522, 5.212, 6.523], [1.116, 10.161, 7.734], [8.882, 2.516, 6.516], [9.779, 9.361, 9.98], [2.77, 6.05, 5.69], [7.442, 1.141, 13.068], [8.828, 3.955, 5.739], [6.67, 3.954, 9.089], [2.35, 8.626, 5.808], [1.227, 9.735, 6.144], [8.751, 5.345, 12.707], [0.493, 4.718, 12.036], [7.623, 1.512, 6.249], [4.87, 8.288, 10.165], [9.323, 7.994, 6.463], [3.453, 4.495, 9.229], [2.025, 3.406, 5.428], [4.542, 7.228, 8.974], [2.175, 1.933, 7.479], [2.341, 1.107, 11.585], [8.505, 1.054, 10.651], [0.097, 1.241, 9.148], [2.146, 2.739, 11.952], [5.944, 7.46, 8.155], [6.15, 8.318, 6.775], [3.418, 9.873, 15.865], [7.51, 5.024, 18.545], [9.3, 7.87, 9.512], [2.588, 0.874, 9.908], [8.635, 5.38, 7.891], [1.447, 2.0, 6.022], [0.657, 9.807, 16.064], [6.165, 2.062, 10.97], [1.942, 10.113, 15.049], [8.929, 5.632, 14.373], [2.068, 4.335, 11.733], [1.71, 0.561, 5.301], [4.267, 3.166, 9.594], [6.237, 7.339, 12.089], [3.375, 7.465, 6.259], [9.518, 6.581, 5.68], [7.137, 0.882, 11.523], [7.717, 8.217, 6.355], [4.407, 5.761, 9.578], [3.365, 7.484, 7.884], [2.111, 4.739, 6.404], [9.652, 5.345, 11.387], [8.258, 4.146, 8.866], [6.875, 0.624, 7.415], [3.033, 4.495, 7.7], [9.944, 7.774, 7.969], [3.654, 0.532, 12.218], [2.978, 5.239, 12.66], [5.924, 9.937, 6.867], [8.842, 2.826, 8.114], [6.598, 9.862, 11.248], [4.935, 7.755, 5.804], [0.576, 4.932, 6.903], [10.242, 9.147, 5.774], [9.952, 6.808, 10.616], [9.279, 0.347, 9.424], [5.778, 2.655, 9.529], [5.98, 1.523, 8.408], [8.509, 6.242, 17.799], [6.451, 8.271, 10.847], [8.984, 4.378, 10.283], [4.058, 7.255, 14.603], [1.67, 0.915, 8.631], [10.326, 1.927, 6.144], [8.086, 10.448, 8.26], [2.143, 4.619, 10.127], [7.713, 7.853, 9.866], [2.168, 9.108, 17.998], [7.286, 8.983, 19.325], [0.276, 4.741, 23.287], [0.366, 10.335, 17.999], [7.281, 6.186, 21.757], [3.705, 3.702, 18.798], [1.781, 1.116, 14.622], [8.929, 7.836, 19.079], [0.466, 3.665, 18.655], [9.127, 9.716, 14.375], [5.524, 2.35, 21.281], [9.155, 2.578, 19.158], [0.269, 2.298, 23.225], [9.54, 7.157, 14.302], [2.025, 3.593, 22.864], [0.131, 7.182, 16.675], [5.526, 3.6, 22.868], [8.88, 9.138, 17.354], [3.779, 9.992, 23.284], [2.059, 2.543, 19.19], [9.023, 7.593, 21.266], [1.951, 7.481, 19.083], [5.512, 1.573, 17.719], [7.274, 0.861, 15.957], [7.316, 0.146, 17.835], [4.898, 8.484, 15.814], [5.529, 10.32, 21.471], [7.282, 9.998, 23.282], [3.76, 10.479, 18.096], [2.029, 5.064, 21.472], [0.182, 6.342, 19.426], [5.483, 7.933, 19.172], [9.026, 10.319, 21.46], [3.817, 1.319, 19.68], [2.024, 2.343, 21.276], [4.316, 4.536, 15.726], [3.779, 0.935, 21.762], [9.029, 8.847, 22.85], [0.277, 0.932, 21.749], [9.018, 2.347, 21.27], [2.088, 5.876, 17.507], [7.457, 3.821, 19.738], [7.104, 6.339, 19.619], [7.277, 2.305, 23.233], [3.779, 6.183, 21.76], [5.087, 7.038, 17.317], [2.03, 8.846, 22.854], [5.539, 7.598, 21.275], [2.033, 7.592, 21.271], [2.031, 10.316, 21.463], [3.773, 4.744, 23.292], [6.038, 4.522, 17.929], [0.12, 8.9, 19.376], [0.278, 7.55, 23.22], [0.879, 0.528, 11.941], [-0.127, 5.365, 17.435], [5.57, 2.783, 19.248], [7.289, 7.554, 23.232], [5.528, 5.071, 21.478], [4.0, 9.141, 19.568], [7.277, 0.939, 21.755], [0.278, 6.178, 21.753], [4.049, 5.264, 17.466], [3.772, 2.301, 23.238], [5.555, 9.489, 17.549], [3.784, 7.551, 23.23], [7.278, 4.748, 23.289], [9.028, 5.065, 21.468], [3.778, 6.497, 19.565], [5.534, 8.848, 22.86], [9.024, 3.594, 22.86], [0.28, 9.992, 23.275], [6.08, 9.191, 14.453], [1.837, 8.888, 13.953], [2.052, 1.177, 17.748], [9.204, 1.133, 17.801], [7.454, 10.391, 14.45], [-0.136, 8.974, 12.502], [0.095, 2.2, 13.622], [6.483, 3.176, 15.851], [1.824, 6.373, 14.746], [7.453, 5.244, 14.88], [4.137, 8.892, 12.673], [8.622, 3.954, 17.669], [10.113, 4.762, 15.231], [5.322, 5.556, 13.505], [7.289, 1.301, 19.561], [9.733, 8.516, 15.697], [0.346, 1.249, 19.681]]}, "run_times": ["melt and quench of 2 cells with the learned potential PET-MAD, 64 runs (161 atoms): 2,079 to 7,228 s each on 4 vCPUs (AMD EPYC, Intel Xeon).", "r²SCAN relaxation, 128 runs (161 atoms): 100 to 903 s each on 16 vCPUs (AMD EPYC, Intel Xeon).", "HSE06 single point, 4 runs (161 atoms): 386 to 603 s each on 16 vCPUs (AMD EPYC)."]}